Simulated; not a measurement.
{"formula": "Zr2Ir3Ga9", "space_group": "Cmcm", "property": "electric field gradients and quadrupole couplings", "method": {"name": "r²SCAN", "program": "dft", "known_error": "These runs use's own PAW data, which differ from the ground state's."}, "notes": ["The gradients are for atoms at rest. Vzz is the tensor's principal value of largest size. A coupling is the size of eQVzz/h, for the isotope's tabulated quadrupole moment Q (Stone, IAEA, INDC(NDS)-0833, 2021). A site's number counts its element's sites in the structure's order.", "Spin–orbit coupling is left out, which can move the gradients at and beside Ir. In our tests it moved some heavy elements' by next to nothing, and Bi's in Bi₂Se₃ by over half."], "caution": "Some of these results are doubtful; see the notes after them.", "values": {"sites": {"Zr": {"Vzz_1e21_V_per_m2": 0.62, "asymmetry": 0.08, "isotope": "91Zr", "quadrupole_coupling_size_MHz": 2.64, "highest_NQR_line_MHz": 0.792}, "Ir1": {"Vzz_1e21_V_per_m2": -8.74, "asymmetry": 0.08, "Vzz_axis": "at 45° to its shortest bond (to Ga)", "isotope": "191Ir", "quadrupole_coupling_size_MHz": 173, "highest_NQR_line_MHz": 86.3}, "Ir2": {"Vzz_1e21_V_per_m2": 4.81, "asymmetry": 0.87, "Vzz_axis": "at 42° to its shortest bond (to Ga)", "isotope": "191Ir", "quadrupole_coupling_size_MHz": 94.9, "highest_NQR_line_MHz": 53.2}, "Ga1": {"Vzz_1e21_V_per_m2": -7.46, "asymmetry": 0.68, "isotope": "69Ga", "quadrupole_coupling_size_MHz": 30.8, "highest_NQR_line_MHz": 16.6}, "Ga2": {"Vzz_1e21_V_per_m2": 9.1, "asymmetry": 0.12, "isotope": "69Ga", "quadrupole_coupling_size_MHz": 37.6, "highest_NQR_line_MHz": 18.9}, "Ga3": {"Vzz_1e21_V_per_m2": -7.56, "asymmetry": 0.55, "isotope": "69Ga", "quadrupole_coupling_size_MHz": 31.3, "highest_NQR_line_MHz": 16.4}, "Ga4": {"Vzz_1e21_V_per_m2": 5.71, "asymmetry": 0.15, "isotope": "69Ga", "quadrupole_coupling_size_MHz": 23.6, "highest_NQR_line_MHz": 11.8}}}, "structure": {"cell": {"a": 12.885, "b": 7.438, "c": 9.235}, "sites": [["Zr", "8g", 0.1633, 0.1671, 0.25], ["Ir", "4a", 0, 0, 0], ["Ir", "8e", 0.3278, 0, 0], ["Ga", "4c", 0, 0.8731, 0.25], ["Ga", "8f", 0, 0.3318, 0.0735], ["Ga", "8g", 0.1065, 0.5577, 0.25], ["Ga", "16h", 0.1681, 0.1658, 0.5803]], "relaxed_in": "r²SCAN", "starting_structure": "a guess, made by putting other elements into another crystal's structure, and relaxing or resizing it with learned potentials"}, "ground_state": {"method": "r²SCAN", "program": "dft", "energy_above_hull_meV_per_atom": 0, "magnetic_order": "none"}, "notes_on_the_results": {"notes": ["By Löwdin's projections in the DFT code, Ir1's d orbitals hold 8.11 electrons, and dxy + dx²−y² − (dxz + dyz)/2 − dz² is −0.01, with z along the axis of Vzz; Ir2's d orbitals hold 8.11 electrons, and dxy + dx²−y² − (dxz + dyz)/2 − dz² is +0.01, with z along the axis of Vzz. These counts move charge from anions to cations, so they compare only between sites with like neighbours, and to about 0.03 electron. A positive imbalance makes Vzz more positive, but uneven p orbitals, which aren't counted, often outweigh it.", "The gradient at Ir1 and Ir2 is less sure than the known error says.", "At Zr, Ga1, Ga2, Ga3 and Ga4, a coarser mesh of k-points may change the gradient by up to a quarter, or by 0.04 × 10²¹ V/m² where it is small.", "Where the asymmetry is near 1, Vzz's sign and axis say little."]}, "run_times": {"this_property": ["r²SCAN single point with electric field gradients (28 atoms, 240 k-points): 3.1 min on 4 vCPUs (Intel Xeon).", "r²SCAN single point with electric field gradients on a coarser k-mesh as a check (28 atoms, 144 k-points): 2.5 min on 4 vCPUs (Intel Xeon).", "r²SCAN single point (28 atoms, 240 k-points): 52 s on 16 vCPUs (Intel Xeon).", "Together these used 36 vCPU-minutes."]}}